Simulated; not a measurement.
{"series": "TiH(CH3)Cl2* → Ti(CH3)Cl2* + H*, on the clean faces of conductors", "what_changes": "the face", "about": "These values are gathered from the members' own records, and the series may have further members that aren't given here. A pair of members is compared in the methods that have both. The methods disagree on it if two put it in opposite orders, each by more than any stated margin, and it's otherwise too close to tell if one is within that margin. Signs are counted likewise. A percentage is null where the mean size is within the margin. Agreement between methods doesn't show that they're right.", "quantities": [{"quantity": "the reaction's energy, in eV", "methods_and_checks": ["Plane-wave PAW DFT. rev-vdW-DF2 made the structures and vibrations, from starts that learned potentials proposed, and r²SCAN+rVV10, optB88-vdW and RPBE are single points on those structures. optB88-vdW is close kin to rev-vdW-DF2, so their agreement shows little, and RPBE has no dispersion, so it binds large fragments too weakly. A star marks what is adsorbed. Each fragment is alone in its cell on a clean face, where a film that grows is crowded and rough. Energies are electronic, with no zero-point energy unless they say so. Against 9 binding energies of H, O and small molecules on Ru, Rh and Ir, derived from measurements, the mean absolute error was 0.33 eV (29% of the mean size) in rev-vdW-DF2, 0.49 (43%) in r²SCAN+rVV10, 0.33 (29%) in optB88-vdW and 0.29 (25%) in RPBE. In rev-vdW-DF2, all of them were too strong. RPBE's error is mostly that of NH₃ and two alkanes, which it binds too weakly or not at all. In rev-vdW-DF2, 7 differences between them of over 0.2 eV (0.61 on average) were 25% off, and 100% had the right sign. So rev-vdW-DF2 missed our pass mark (0.2 eV and 25%, with differences under 50% off and 85% right in sign). Trends between faces are barely tested. No measured case had a halogen, a precursor or a large ligand, or was on Mo or a compound. In all 26 whole reactions that were checked against tabulated enthalpies (of metal halides, carbonyls and RuO₄), all four methods put the way from the gaseous precursor to the film too far uphill, by a mean 1.6 to 1.9 eV a molecule (47% to 57% of the mean size). Their spread doesn't show this error, and how it's shared among the steps is unknown."], "members": [{"member": "Al₃Ti(110)", "note": "Ti(CH3)Cl2* has a moment in r²SCAN+rVV10 that differs from rev-vdW-DF2's by over 2 μB, so that energy may include the slab's own magnetism.", "rev-vdW-DF2": 0.41, "r²SCAN+rVV10": 0.31, "optB88-vdW": 0.44, "RPBE": 0.41}, {"member": "γ-TiAl(110)", "note": "Ti(CH3)Cl2* has a moment, but r²SCAN+rVV10 would make the whole slab a magnet. So that method ran without spin, and its energy includes rev-vdW-DF2's change with spin, of -0.01 eV. Ti(CH3)Cl2* has a moment in RPBE that differs from rev-vdW-DF2's by over 2 μB, so that energy may include the slab's own magnetism.", "rev-vdW-DF2": 0.0, "r²SCAN+rVV10": 0.02, "optB88-vdW": 0.04, "RPBE": 0.0}], "agreement": {"margin": 0.05, "all methods but RPBE": {"on_each_member's_sign": {"agree": 1, "disagree": 0, "too_close_to_tell": 1}, "on_each_pair's_order": {"agree": 1, "disagree": 0}}, "all methods": {"on_each_member's_sign": {"agree": 1, "disagree": 0, "too_close_to_tell": 1}, "on_each_pair's_order": {"agree": 1, "disagree": 0}}, "r²SCAN+rVV10 against rev-vdW-DF2": {"on_each_member's_sign": {"agree": 1, "disagree": 0, "too_close_to_tell": 1}, "on_each_pair's_order": {"agree": 1, "disagree": 0}, "mean_difference": -0.04, "mean_absolute_difference_as_percent_of_the_mean_size": 29.3, "mean_absolute_difference_in_changes_between_members_as_percent_of_their_mean_size": 29.3}, "optB88-vdW against rev-vdW-DF2": {"on_each_member's_sign": {"agree": 1, "disagree": 0, "too_close_to_tell": 1}, "on_each_pair's_order": {"agree": 1, "disagree": 0}, "mean_difference": 0.035, "mean_absolute_difference_as_percent_of_the_mean_size": 17.1, "mean_absolute_difference_in_changes_between_members_as_percent_of_their_mean_size": 2.4}, "RPBE against rev-vdW-DF2": {"on_each_member's_sign": {"agree": 1, "disagree": 0, "too_close_to_tell": 1}, "on_each_pair's_order": {"agree": 1, "disagree": 0}, "mean_difference": 0.0, "mean_absolute_difference_as_percent_of_the_mean_size": 0.0, "mean_absolute_difference_in_changes_between_members_as_percent_of_their_mean_size": 0.0}}}, {"quantity": "the barrier, as the rise from the reactants to the highest of them, the top and the products, in eV", "methods_and_checks": ["Plane-wave PAW DFT. rev-vdW-DF2 made the structures and vibrations, from starts that learned potentials proposed, and r²SCAN+rVV10, optB88-vdW and RPBE are single points on those structures. optB88-vdW is close kin to rev-vdW-DF2, so their agreement shows little, and RPBE has no dispersion, so it binds large fragments too weakly. A star marks what is adsorbed. Each fragment is alone in its cell on a clean face, where a film that grows is crowded and rough. Energies are electronic, with no zero-point energy unless they say so. Against 15 barriers of small molecules on Ru, Rh, Ir and NiAl, derived from measurements (three are those of functionals that match molecular beams, one of them RPBE), the mean absolute error was 0.41 eV (46% of the mean size) in rev-vdW-DF2, 0.50 (55%) in r²SCAN+rVV10, 0.35 (39%) in optB88-vdW and 0.16 (18%) in RPBE. On average rev-vdW-DF2 put the 7 from the gas 0.56 eV (77%) too low, the 5 splittings on the surface 0.29 eV (31%) too low and the 3 recombinations 0.28 eV (22%) too high. In rev-vdW-DF2, 29 differences between them of over 0.2 eV (0.87 on average) were 58% off, and 86% had the right sign. So rev-vdW-DF2 missed our pass mark (0.2 eV and 25%, with differences under 50% off and 85% right in sign). RPBE met it. Trends between faces are barely tested. No measured case had a halogen, a precursor or a large ligand, or was on Mo or a silicide. In all 26 whole reactions that were checked against tabulated enthalpies (of metal halides, carbonyls and RuO₄), all four methods put the way from the gaseous precursor to the film too far uphill, by a mean 1.6 to 1.9 eV a molecule (47% to 57% of the mean size). Their spread doesn't show this error, and how it's shared among the steps is unknown."], "members": [{"member": "Al₃Ti(110)", "note": "Ti(CH3)Cl2* has a moment in r²SCAN+rVV10 that differs from rev-vdW-DF2's by over 2 μB, so that energy may include the slab's own magnetism.", "rev-vdW-DF2": 0.82, "r²SCAN+rVV10": 0.87, "optB88-vdW": 0.84, "RPBE": 0.77}, {"member": "γ-TiAl(110)", "note": "Ti(CH3)Cl2* has a moment, but r²SCAN+rVV10 would make the whole slab a magnet. So that method ran without spin, and its energy includes rev-vdW-DF2's change with spin, of -0.01 eV. Ti(CH3)Cl2* has a moment in RPBE that differs from rev-vdW-DF2's by over 2 μB, so that energy may include the slab's own magnetism.", "rev-vdW-DF2": 0.49, "r²SCAN+rVV10": 0.53, "optB88-vdW": 0.55, "RPBE": 0.53}], "agreement": {"margin": 0.05, "all methods but RPBE": {"on_each_member's_sign": {"agree": 2, "disagree": 0}, "on_each_pair's_order": {"agree": 1, "disagree": 0}}, "all methods": {"on_each_member's_sign": {"agree": 2, "disagree": 0}, "on_each_pair's_order": {"agree": 1, "disagree": 0}}, "r²SCAN+rVV10 against rev-vdW-DF2": {"on_each_member's_sign": {"agree": 2, "disagree": 0}, "on_each_pair's_order": {"agree": 1, "disagree": 0}, "mean_difference": 0.045, "mean_absolute_difference_as_percent_of_the_mean_size": 6.9, "mean_absolute_difference_in_changes_between_members_as_percent_of_their_mean_size": 3.0}, "optB88-vdW against rev-vdW-DF2": {"on_each_member's_sign": {"agree": 2, "disagree": 0}, "on_each_pair's_order": {"agree": 1, "disagree": 0}, "mean_difference": 0.04, "mean_absolute_difference_as_percent_of_the_mean_size": 6.1, "mean_absolute_difference_in_changes_between_members_as_percent_of_their_mean_size": 12.1}, "RPBE against rev-vdW-DF2": {"on_each_member's_sign": {"agree": 2, "disagree": 0}, "on_each_pair's_order": {"agree": 1, "disagree": 0}, "mean_difference": -0.005, "mean_absolute_difference_as_percent_of_the_mean_size": 6.9, "mean_absolute_difference_in_changes_between_members_as_percent_of_their_mean_size": 27.3}}}]}